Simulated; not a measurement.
{"material": "amorphous Si₉₁Ca₉ oxynitride with 52% N", "family": "silicate glasses and oxynitrides", "design": {"base": "Si", "second": "Ca", "second_percent": 9, "third": null, "third_percent": 0, "fourth": null, "fourth_percent": 0, "nitrogen": 52}, "nominal_atomic_percent": {"Ca": 3.58, "N": 31.33, "O": 28.92, "Si": 36.17}, "method": "One cell of this glass, which learned potentials quenched from the melt and DFT then relaxed. One cell's values scatter about the glass's. Springs kept the hot anions from pairing. So fast a quench leaves more disorder than a real glass has, and the composition may really crystallise or unmix. VASP then calculated the cells in r²SCAN+rVV10 at one k-point, without spin. A cell counts as relaxed if no force is over 0.15 eV/Å. A learned potential proposes how the ions follow a strain or a field, and directions in which it slides are pinned. That can leave one cell's modulus a fifth too high. The moduli are Voigt's averages, an upper bound. Neighbours are counted within 1.32 times the cation's usual distance to its three nearest anions, and their means are over the cations. The mean bond length averages each kind of bond's median. The formation energy is from the elements' crystals and molecules, whose runs had their own cutoff and k-meshes, with no correction. The electrons' responses are plain r²SCAN's. The spectrum is of independent electrons on a finer mesh, with the empty bands raised by HSE06's shift. Tauc's line is fitted where α is 30,000 to 200,000 per cm, and no gap is given where it ends well below the cells' lowest transitions. The index is at 633 nm, from ε∞ in a finite field, with that spectrum's dispersion.", "check_against_measurements": {"summary": "Against measurements on dense films and bulk glasses of oxides and oxynitrides, this method's mean error, and its root-mean-square error in a change, were: density 1% low and 5% (45 cases); Young's modulus 18% low and 21% (29 cases); index 1% high and 3% (34 cases); dielectric constant κ 3% low and 37% (76 cases); Tauc gap 13% low and 23% (31 cases, and 1 with no value). Over amorphous materials of all sorts, they were 1% high and 2% for 50 bond lengths, and 1% high and 13% for 53 coordination numbers. No formation energy or thermal conductivity was compared.", "properties": {"density": {"bar": "met", "least_change_taken_as_resolved": "12%"}, "Young's modulus": {"bar": "missed, with an error in a change of 21% (23% among films), against a bar of 11% and 64% for predicting no change", "least_change_taken_as_resolved": "26%"}, "refractive index": {"bar": "missed, with an error in a change of 4.1% among films, against a bar of 3.5% and 19% for predicting no change", "least_change_taken_as_resolved": "7%"}, "dielectric constant κ": {"bar": "missed, with an error in a change of 37% (45% among films), against a bar of 15% and 90% for predicting no change", "least_change_taken_as_resolved": "57%"}, "Tauc gap": {"bar": "missed, with an error in a change of 23%, against a bar of 9% and 39% for predicting no change", "least_change_taken_as_resolved": "26%"}, "mean bond length": {"bar": "missed, with an error in a change of 2.7% among films, against a bar of 2% and 22% for predicting no change", "least_change_taken_as_resolved": "4%"}, "mean coordination number": {"bar": "missed, with an error in a change of 13% (15% among films), against a bar of 10% and 69% for predicting no change", "least_change_taken_as_resolved": "17%"}}}, "atoms_in_the_cell": {"Ca": 3, "N": 32, "O": 29, "Si": 37}, "density_g_per_cm3": 2.798, "youngs_modulus_gpa": 149.602, "mean_coordination": 4.175, "mean_bond_length_angstrom": 1.786, "formation_energy_ev_per_atom": -1.892, "static_dielectric_constant": 7.17, "refractive_index": 1.796, "tauc_gap_ev": 5.048, "bulk_modulus_gpa": 108.937, "shear_modulus_gpa": 58.846, "electronic_dielectric_constant": 3.156, "hse06_gap_between_levels_at_gamma_ev": 4.207, "failures": [], "structure_from_the_learned_potential": {"cubic_cell_side_angstrom": 10.721, "positions_angstrom": {"Ca": [[0.94, 9.574, 4.062], [5.552, 4.736, 0.197], [3.934, 7.711, 9.962]], "N": [[2.558, 8.217, 5.386], [3.855, 6.435, 7.384], [4.909, 4.04, 4.627], [0.236, 6.511, 5.495], [9.314, 3.567, 1.596], [9.468, 5.944, 0.097], [7.639, 1.247, 1.953], [10.182, 8.625, 9.348], [2.802, 0.133, 3.493], [6.807, 7.076, 6.817], [0.014, 2.102, 7.781], [9.233, 0.959, 6.18], [5.153, 2.98, 9.363], [7.108, 5.617, 4.171], [2.044, 1.395, 1.028], [1.162, 4.168, 1.459], [2.496, 6.77, 0.779], [7.802, 7.292, 1.793], [8.483, 9.792, 0.586], [1.233, 4.856, 7.652], [6.301, 8.295, 3.948], [6.739, 10.349, 5.939], [8.651, 10.699, 8.405], [2.17, 3.065, 9.464], [10.569, 8.038, 1.556], [1.454, 7.589, 7.794], [2.538, 5.344, 5.296], [4.824, 0.643, 1.501], [6.285, 3.257, 2.355], [3.725, 3.609, 7.126], [1.982, 9.619, 1.329], [7.605, 3.441, 10.604]], "O": [[8.365, 9.936, 3.462], [6.009, 2.187, 6.365], [10.572, 0.351, 10.343], [1.309, 0.991, 5.442], [7.805, 2.523, 8.258], [4.269, 10.142, 9.932], [8.714, 8.976, 5.772], [1.904, 9.834, 9.193], [3.444, 4.036, 0.729], [9.715, 6.343, 8.124], [10.252, 3.736, 9.611], [8.831, 5.087, 5.839], [3.411, 1.137, 8.179], [0.47, 10.063, 7.122], [5.749, 1.091, 3.986], [5.97, 9.028, 0.46], [7.839, 7.726, 9.804], [9.874, 5.748, 2.959], [10.364, 0.3, 2.166], [10.644, 3.921, 4.139], [5.6, 5.858, 2.34], [3.99, 0.801, 5.754], [6.219, 4.729, 6.857], [6.551, 0.845, 10.051], [3.177, 5.118, 2.934], [1.633, 7.32, 3.217], [5.559, 6.248, 9.301], [2.671, 2.75, 4.229], [3.802, 9.118, 7.695]], "Si": [[3.253, 4.243, 4.267], [9.041, 1.609, 7.8], [7.397, 9.248, 4.684], [2.135, 3.004, 0.476], [5.612, 0.821, 5.566], [3.096, 0.246, 1.899], [2.992, 7.894, 6.926], [9.345, 7.126, 9.505], [9.195, 4.254, 10.692], [2.54, 5.257, 1.469], [6.687, 6.97, 3.103], [0.798, 0.169, 0.951], [0.385, 6.322, 7.26], [10.566, 4.176, 2.514], [1.859, 6.857, 4.762], [2.786, 1.194, 4.718], [7.779, 2.875, 1.527], [5.966, 4.593, 3.408], [7.316, 5.805, 5.887], [5.999, 1.484, 2.491], [9.469, 6.844, 1.636], [5.519, 10.607, 0.128], [0.761, 9.022, 8.35], [2.83, 5.054, 6.956], [3.326, 10.356, 8.644], [0.199, 0.877, 6.581], [0.751, 3.448, 8.572], [10.0, 5.34, 4.74], [8.315, 10.283, 6.689], [1.506, 7.911, 1.613], [9.36, 10.06, 9.849], [5.617, 6.306, 7.688], [6.699, 2.41, 9.481], [7.49, 8.418, 0.531], [5.208, 3.571, 6.246], [8.741, 10.643, 2.072], [3.688, 2.702, 8.627]]}}, "structure_relaxed_by_dft": {"cubic_cell_side_angstrom": 10.713, "positions_angstrom": {"Ca": [[0.95, 9.565, 4.057], [5.556, 4.743, 0.207], [3.878, 7.711, 9.931]], "N": [[2.559, 8.222, 5.378], [3.861, 6.437, 7.372], [4.917, 4.034, 4.627], [0.239, 6.509, 5.495], [9.316, 3.556, 1.607], [9.479, 5.943, 0.113], [7.637, 1.245, 1.966], [10.169, 8.627, 9.329], [2.803, 0.115, 3.485], [6.824, 7.072, 6.852], [0.013, 2.12, 7.741], [9.214, 0.948, 6.169], [5.159, 3.008, 9.364], [7.102, 5.625, 4.192], [2.041, 1.389, 1.021], [1.169, 4.155, 1.465], [2.487, 6.763, 0.777], [7.799, 7.296, 1.815], [8.472, 9.783, 0.584], [1.236, 4.854, 7.645], [6.24, 8.286, 3.964], [6.723, 10.333, 5.925], [8.635, 10.684, 8.383], [2.174, 3.063, 9.447], [10.557, 8.044, 1.573], [1.465, 7.586, 7.796], [2.543, 5.34, 5.285], [4.822, 0.647, 1.498], [6.283, 3.261, 2.354], [3.726, 3.606, 7.115], [1.98, 9.61, 1.32], [7.612, 3.437, 10.6]], "O": [[8.337, 9.902, 3.45], [6.01, 2.177, 6.369], [10.542, 0.365, 10.334], [1.305, 0.989, 5.41], [7.815, 2.533, 8.256], [4.249, 10.131, 9.939], [8.688, 8.95, 5.753], [1.883, 9.867, 9.155], [3.448, 4.034, 0.703], [9.709, 6.335, 8.123], [10.259, 3.717, 9.62], [8.825, 5.065, 5.855], [3.458, 1.144, 8.177], [0.458, 10.048, 7.073], [5.738, 1.091, 3.986], [5.959, 9.023, 0.471], [7.837, 7.707, 9.813], [9.867, 5.745, 2.966], [10.353, 0.299, 2.168], [10.632, 3.915, 4.152], [5.611, 5.864, 2.34], [3.975, 0.807, 5.749], [6.218, 4.723, 6.862], [6.543, 0.844, 10.027], [3.206, 5.098, 2.915], [1.632, 7.296, 3.211], [5.535, 6.268, 9.317], [2.678, 2.745, 4.203], [3.806, 9.116, 7.696]], "Si": [[3.264, 4.241, 4.259], [9.037, 1.608, 7.782], [7.367, 9.234, 4.671], [2.132, 2.999, 0.465], [5.599, 0.814, 5.564], [3.095, 0.235, 1.893], [3.0, 7.897, 6.916], [9.347, 7.12, 9.507], [9.202, 4.252, 10.693], [2.545, 5.246, 1.462], [6.678, 6.971, 3.12], [0.791, 0.171, 0.941], [0.385, 6.322, 7.261], [10.563, 4.162, 2.523], [1.866, 6.855, 4.759], [2.785, 1.19, 4.695], [7.78, 2.87, 1.53], [5.969, 4.595, 3.41], [7.318, 5.8, 5.91], [5.994, 1.486, 2.494], [9.463, 6.845, 1.649], [5.51, 10.602, 0.127], [0.751, 9.024, 8.319], [2.836, 5.052, 6.95], [3.326, 10.36, 8.64], [0.189, 0.883, 6.547], [0.753, 3.447, 8.557], [9.993, 5.337, 4.754], [8.295, 10.262, 6.677], [1.505, 7.901, 1.613], [9.334, 10.054, 9.831], [5.611, 6.317, 7.7], [6.699, 2.417, 9.471], [7.475, 8.407, 0.54], [5.209, 3.562, 6.243], [8.73, 10.628, 2.069], [3.697, 2.714, 8.625]]}}, "run_times": ["melt and quench on the learned potential PET-MAD-S 1.6 (with VASP's single points, to correct its pressure), 6 runs (101 to 103 atoms): 6,898 to 9,843 s each on 4 vCPUs (AMD EPYC).", "r²SCAN+rVV10 relaxation in VASP, 6 runs (101 to 103 atoms): 252 to 357 s each on 16 vCPUs (AMD EPYC, Intel Xeon).", "r²SCAN response to a field in VASP, 4 runs (101 to 103 atoms): 650 to 1,799 s each on 16 vCPUs (AMD EPYC, Intel Xeon).", "r²SCAN+rVV10 force constants in VASP, 4 runs (101 to 103 atoms): 482 to 606 s each on 16 vCPUs (AMD EPYC, Intel Xeon).", "r²SCAN+rVV10 elastic constants in VASP, 6 runs (101 to 103 atoms): 549 to 1,010 s each on 16 vCPUs (AMD EPYC, Intel Xeon).", "HSE06 levels in VASP, 4 runs (101 to 103 atoms): 96 to 153 s each on 16 vCPUs (AMD EPYC, Intel Xeon).", "r²SCAN optical spectrum in VASP, 4 runs (101 to 103 atoms): 388 to 566 s each on 16 vCPUs (AMD EPYC, Intel Xeon)."]}